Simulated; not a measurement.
{"material": "amorphous SiO₂/largely crystalline HfO₂ with an oxide layer of 75% Lu and 25% La", "family": "dipole layers between amorphous silica and largely crystalline hafnia", "design": {"dopant": "La", "codopant": "Lu", "share": 75}, "added_cations_1e14_per_cm2": {"La": 1.81, "Lu": 5.44}, "method": "Learned potentials made this structure. NEP89 quenched the two films, and PET-MAD relaxed them, and then, with every mass set to 25 u, melted the middle of the stack at 5000 K, held it at 3200 K for 4.5 ps, cooled it to 1400 K in 9 ps and then to 100 K, and relaxed it. r²SCAN at 500 eV (PAW, Γ point, dipole correction) then relaxed it for up to 12 steps, towards 0.12 eV/Å. Atoms tagged 0 stayed where the potentials put them, and those tagged 2 moved as one body. The undoped stacks' and crystalline oxides' values were calculated beforehand in the DFT code, with the same PAW files. A threshold shift is the vacuum step of a blank, which is the same stack with a layer of HfO₂, less this stack's.", "check_against_measurements": "This method missed its check: for six elements, differences between mean shifts were 0.32 V off, where 0.25 was allowed and predicting no change gives 0.44. That supports a large change's direction, and not its size. The other quantities are unchecked. No measured shift was compared for Lu.", "limits": "There is no silicon channel, gate metal or fixed charge, and the layer was put at the interface by hand. The potentials have no explicit long-range electrostatics. PET-MAD's energies favour large dipoles more than r²SCAN's do, so it probably exaggerates differences between layers. The slab's free faces can set its gap. The melt's height is fixed by an assumed volume for each oxide, which the added thickness mostly repeats.", "note": "This is one small glass. Its step scatters from glass to glass by 0.6 to 1.2 V, depending on the layer, so only the mean of many is a prediction. A state's shares are as the DFT code divides it among the atoms, and another division would give other shares.", "zero_of_the_shifts": "The blank only adds HfO₂ to HfO₂, which should shift nothing, yet its vacuum step lies 0.26 ± 0.05 V from that of the stack with no layer, for an unknown cause. So the zero of these shifts is unsure by about that much, and those from the blank were mostly more negative than the measured ones.", "threshold_shift_of_all_cells_V": {"mean": -0.294, "standard_error": 0.073, "cells": 128, "mean_from_the_stack_with_no_layer": -0.029}, "r2SCAN": {"vacuum_step_hafnia_less_silica_eV": -1.172, "slab_gap_eV": 3.798, "highest_filled_state_shares": {"O": 0.93, "Si": 0.02, "Hf": 0.0, "Lu": 0.04, "La": 0.0}, "lowest_empty_state_shares": {"O": 0.4, "Si": 0.0, "Hf": 0.6, "Lu": 0.0, "La": 0.0}, "threshold_shift_V": -1.213, "largest_force_left_eV_per_angstrom": 0.111, "dopants": {"La": {"effective_coordination_number": 4.35, "oxygen_bond_angstrom": 2.372, "share_of_its_oxygens_on_Si": 0.73, "share_of_its_oxygens_on_Hf": 0.27}, "Lu": {"effective_coordination_number": 4.61, "oxygen_bond_angstrom": 2.167, "share_of_its_oxygens_on_Si": 0.77, "share_of_its_oxygens_on_Hf": 0.27}}, "Si_O_Si_bridges": 36, "oxygens_on_one_Si": 24, "O_O_bonds": 0}, "structure_from_the_learned_potentials": {"cell_angstrom": [10.5, 10.5, 29.0], "elements": "O Si Si Si O O O Si O O O Si Si O Si O Si Si Si O Si O O Si O O O Si Si O O O O O Si O O Si O O Si O O O O Si O O Si O O O O Si O Si O O O Si Si O O Si O O O O O O O O Hf O O Hf O O O O Hf O O Hf Hf O Hf O O O Hf O Hf O O O O O Hf O Hf O O O Hf O O Hf O O Hf Hf O O Hf O O O O Hf Hf O O O O Hf O Hf O O Hf O O O Hf O O O Hf O Hf O O Hf O Lu O O O O Lu O O Lu O Lu Lu O O La O O Lu La", "tags": "11100011111001000110111001011001110001011000001100101011000001110010000121212211121221122211111221212111221211112122221122111122221211222222112111111111111111111111", "positions_angstrom": [[3.207, 3.315, 12.271], [4.832, 4.908, 15.161], [6.706, 6.985, 9.119], [1.159, 3.825, 5.93], [6.919, 7.622, 5.946], [6.469, 1.469, 6.167], [9.901, 4.438, 10.031], [8.14, 4.371, 10.324], [5.805, 10.471, 13.331], [7.454, 0.313, 10.966], [3.781, 8.633, 10.958], [8.874, 3.632, 6.256], [10.361, 4.846, 8.431], [5.696, 4.226, 13.879], [3.841, 4.795, 5.734], [1.033, 4.197, 7.517], [7.846, 0.888, 6.845], [8.223, 1.176, 9.908], [3.401, 9.982, 10.158], [4.77, 3.497, 5.335], [10.015, 5.372, 15.068], [9.86, 0.935, 9.982], [0.825, 1.958, 12.603], [8.081, 8.376, 6.83], [1.217, 0.791, 8.167], [7.633, 4.64, 11.862], [1.856, 8.238, 7.348], [4.034, 0.239, 16.135], [0.493, 10.488, 9.343], [8.982, 2.022, 6.549], [10.392, 9.069, 8.799], [7.836, 1.148, 14.876], [6.316, 7.625, 10.503], [0.592, 0.426, 14.701], [2.26, 1.358, 7.064], [3.602, 4.779, 7.333], [3.718, 9.927, 8.557], [6.756, 10.482, 14.689], [2.317, 4.683, 5.142], [7.926, 2.804, 10.002], [3.672, 4.567, 11.296], [7.567, 8.204, 8.389], [1.594, 2.268, 5.915], [10.159, 4.002, 5.304], [4.715, 6.122, 5.412], [6.066, 3.047, 6.218], [6.677, 6.58, 13.483], [4.405, 0.558, 10.84], [0.318, 7.854, 7.823], [0.245, 6.421, 8.597], [1.75, 10.112, 10.319], [8.157, 9.908, 6.288], [5.04, 5.334, 11.679], [4.162, 3.597, 8.275], [7.655, 9.068, 14.731], [6.299, 5.212, 12.705], [7.372, 3.883, 5.694], [3.384, 2.216, 7.876], [7.768, 0.681, 8.43], [3.17, 9.232, 7.181], [5.41, 7.195, 6.422], [3.972, 3.936, 9.814], [2.315, 5.473, 11.3], [0.944, 0.413, 13.129], [5.585, 6.609, 7.937], [2.811, 0.039, 6.288], [0.131, 2.274, 16.608], [9.612, 7.793, 6.702], [8.996, 4.578, 7.578], [4.389, 8.449, 6.49], [5.712, 3.369, 7.79], [7.508, 5.552, 9.426], [4.227, 0.018, 23.43], [2.176, 5.296, 20.027], [5.7, 0.019, 22.045], [2.965, 0.081, 19.604], [2.935, 8.776, 23.802], [8.22, 7.018, 21.85], [6.975, 8.602, 20.138], [7.454, 6.971, 17.94], [0.829, 5.181, 18.265], [8.223, 3.518, 21.852], [9.421, 8.991, 19.628], [4.227, 3.519, 23.432], [6.811, 5.272, 22.336], [4.864, 3.826, 18.935], [8.399, 7.061, 19.768], [5.694, 7.02, 22.043], [0.128, 1.768, 23.853], [0.128, 8.77, 23.855], [7.163, 7.11, 15.327], [5.752, 8.092, 16.323], [0.518, 8.655, 18.47], [6.902, 1.649, 20.212], [2.041, 3.441, 18.086], [2.974, 0.02, 21.844], [5.375, 8.768, 23.858], [1.873, 8.74, 20.215], [9.479, 3.518, 23.433], [3.975, 0.882, 17.684], [1.561, 5.273, 22.331], [10.046, 3.854, 18.844], [1.302, 7.812, 14.221], [2.494, 10.406, 12.84], [1.564, 1.771, 22.329], [0.443, 7.022, 22.04], [4.199, 8.984, 19.278], [6.814, 1.769, 22.338], [4.888, 6.568, 18.757], [1.688, 1.853, 20.201], [5.704, 1.809, 18.6], [5.872, 8.42, 18.211], [5.699, 3.52, 22.046], [10.213, 6.667, 19.045], [1.564, 8.771, 22.328], [0.448, 0.021, 22.039], [0.126, 5.27, 23.855], [5.373, 5.27, 23.858], [5.652, 0.205, 15.878], [3.132, 3.378, 19.781], [9.477, 7.02, 23.432], [8.225, 0.013, 21.852], [7.184, 5.42, 20.052], [8.904, 4.307, 15.512], [3.94, 6.198, 14.754], [8.027, 0.004, 19.718], [2.972, 3.521, 21.848], [9.482, 0.017, 23.432], [8.186, 5.272, 23.806], [8.188, 1.771, 23.807], [0.34, 2.015, 18.533], [2.932, 5.275, 23.802], [0.34, 4.819, 13.743], [6.565, 10.394, 18.316], [6.813, 8.77, 22.336], [2.968, 7.029, 21.846], [0.447, 3.522, 22.04], [2.936, 1.772, 23.801], [4.224, 7.021, 23.431], [5.376, 1.769, 23.858], [3.217, 7.179, 19.709], [6.096, 5.426, 16.157], [8.186, 8.769, 23.808], [6.305, 5.057, 18.248], [3.909, 3.846, 15.896], [2.578, 7.427, 15.797], [0.74, 5.434, 16.226], [2.084, 7.149, 18.032], [3.289, 9.333, 16.158], [0.054, 9.649, 12.548], [0.914, 3.918, 11.98], [1.337, 0.066, 18.414], [6.926, 3.136, 17.651], [8.512, 2.451, 16.328], [9.079, 1.125, 18.479], [4.035, 1.298, 12.886], [5.971, 9.468, 11.408], [9.208, 6.802, 14.955], [3.485, 1.277, 15.002], [1.871, 2.93, 15.38], [4.222, 1.636, 20.035], [10.437, 8.665, 16.693], [10.015, 9.046, 14.699], [1.816, 8.03, 12.11]]}, "structure_after_r2SCAN": {"cell_angstrom": [10.5, 10.5, 29.0], "elements": "O Si Si Si O O O Si O O O Si Si O Si O Si Si Si O Si O O Si O O O Si Si O O O O O Si O O Si O O Si O O O O Si O O Si O O O O Si O Si O O O Si Si O O Si O O O O O O O O Hf O O Hf O O O O Hf O O Hf Hf O Hf O O O Hf O Hf O O O O O Hf O Hf O O O Hf O O Hf O O Hf Hf O O Hf O O O O Hf Hf O O O O Hf O Hf O O Hf O O O Hf O O O Hf O Hf O O Hf O Lu O O O O Lu O O Lu O Lu Lu O O La O O Lu La", "tags": "11100011111001000110111001011001110001011000001100101011000001110010000121212211121221122211111221212111221211112122221122111122221211222222112111111111111111111111", "positions_angstrom": [[3.194, 3.218, 12.283], [4.882, 4.686, 15.159], [6.724, 6.957, 9.1], [1.159, 3.825, 5.93], [6.919, 7.622, 5.946], [6.469, 1.469, 6.167], [9.895, 4.425, 10.019], [8.134, 4.348, 10.297], [5.82, 10.299, 13.312], [7.468, 0.297, 10.968], [3.813, 8.598, 10.88], [8.874, 3.632, 6.256], [10.361, 4.846, 8.431], [5.729, 4.082, 13.828], [3.841, 4.795, 5.734], [1.033, 4.197, 7.517], [7.846, 0.888, 6.845], [8.229, 1.163, 9.904], [3.41, 9.978, 10.149], [4.77, 3.497, 5.335], [10.019, 5.175, 15.076], [9.866, 0.933, 9.974], [0.793, 1.808, 12.548], [8.081, 8.376, 6.83], [1.217, 0.791, 8.167], [7.615, 4.605, 11.827], [1.856, 8.238, 7.348], [4.08, 0.015, 16.074], [0.496, 10.486, 9.339], [8.982, 2.022, 6.549], [10.392, 9.069, 8.799], [7.85, 1.019, 14.76], [6.354, 7.543, 10.512], [0.569, 0.218, 14.634], [2.26, 1.358, 7.064], [3.602, 4.779, 7.333], [3.718, 9.927, 8.557], [6.803, 10.319, 14.645], [2.317, 4.683, 5.142], [7.928, 2.784, 9.983], [3.647, 4.477, 11.312], [7.567, 8.204, 8.389], [1.594, 2.268, 5.915], [10.159, 4.002, 5.304], [4.715, 6.122, 5.412], [6.066, 3.047, 6.218], [6.66, 6.475, 13.496], [4.424, 0.539, 10.829], [0.318, 7.854, 7.823], [0.245, 6.421, 8.597], [1.764, 10.101, 10.29], [8.157, 9.908, 6.288], [5.003, 5.267, 11.696], [4.162, 3.597, 8.275], [7.72, 8.92, 14.729], [6.285, 5.129, 12.692], [7.372, 3.883, 5.694], [3.384, 2.216, 7.876], [7.768, 0.681, 8.43], [3.17, 9.232, 7.181], [5.41, 7.195, 6.422], [3.96, 3.892, 9.819], [2.277, 5.362, 11.29], [0.939, 0.268, 13.07], [5.585, 6.609, 7.937], [2.811, 0.039, 6.288], [0.237, 2.125, 16.512], [9.612, 7.793, 6.702], [8.996, 4.578, 7.578], [4.389, 8.449, 6.49], [5.712, 3.369, 7.79], [7.523, 5.528, 9.388], [4.368, -0.221, 23.329], [2.277, 5.049, 19.966], [5.84, -0.22, 21.944], [3.063, -0.145, 19.503], [3.075, 8.536, 23.702], [8.36, 6.778, 21.75], [7.1, 8.381, 20.065], [7.563, 6.76, 17.826], [0.933, 4.942, 18.224], [8.363, 3.279, 21.751], [9.476, 8.771, 19.33], [4.368, 3.279, 23.332], [6.952, 5.032, 22.236], [4.975, 3.596, 18.876], [8.502, 6.839, 19.655], [5.835, 6.78, 21.942], [0.269, 1.529, 23.752], [0.268, 8.53, 23.755], [7.216, 6.942, 15.34], [5.816, 7.942, 16.29], [0.669, 8.398, 18.352], [7.01, 1.426, 20.108], [2.157, 3.223, 17.985], [3.114, -0.22, 21.744], [5.516, 8.528, 23.757], [1.958, 8.492, 20.104], [9.62, 3.279, 23.332], [4.028, 0.618, 17.639], [1.701, 5.034, 22.23], [10.181, 3.61, 18.825], [1.316, 7.572, 13.981], [2.499, 10.31, 12.769], [1.705, 1.531, 22.229], [0.584, 6.782, 21.939], [4.296, 8.745, 19.23], [6.955, 1.529, 22.237], [5.018, 6.332, 18.722], [1.802, 1.614, 20.099], [5.792, 1.573, 18.507], [5.956, 8.193, 18.175], [5.84, 3.28, 21.945], [10.326, 6.445, 18.978], [1.704, 8.532, 22.228], [0.589, -0.219, 21.939], [0.266, 5.031, 23.755], [5.513, 5.031, 23.758], [5.708, 0.064, 15.841], [3.24, 3.14, 19.688], [9.618, 6.78, 23.332], [8.366, -0.227, 21.752], [7.32, 5.188, 19.945], [8.875, 4.178, 15.584], [3.849, 5.878, 14.818], [8.133, -0.204, 19.602], [3.112, 3.282, 21.748], [9.623, -0.223, 23.331], [8.326, 5.032, 23.706], [8.329, 1.532, 23.707], [0.452, 1.782, 18.416], [3.072, 5.036, 23.701], [0.304, 4.57, 13.76], [6.667, 10.163, 18.236], [6.953, 8.53, 22.235], [3.108, 6.789, 21.746], [0.587, 3.282, 21.94], [3.076, 1.532, 23.701], [4.365, 6.782, 23.33], [5.516, 1.529, 23.758], [3.337, 6.929, 19.627], [6.131, 5.266, 16.116], [8.326, 8.529, 23.708], [6.409, 4.806, 18.167], [4.122, 3.508, 15.909], [2.461, 7.26, 15.703], [0.779, 5.232, 16.189], [2.217, 6.863, 17.97], [3.375, 9.094, 16.059], [0.061, 9.507, 12.447], [0.885, 3.767, 11.961], [1.416, -0.174, 18.328], [7.015, 2.904, 17.571], [8.605, 2.225, 16.259], [9.171, 0.929, 18.351], [4.055, 1.185, 12.891], [5.988, 9.41, 11.355], [9.262, 6.625, 14.927], [3.483, 1.062, 14.982], [2.0, 2.864, 15.331], [4.33, 1.402, 19.952], [10.917, 8.302, 16.472], [10.086, 8.808, 14.582], [1.807, 7.908, 11.908]]}, "run_times": ["melt and quench of 2 cells with the learned potential PET-MAD, 64 runs (164 atoms): 2,063 to 4,478 s each on 4 vCPUs (AMD EPYC, Intel Xeon).", "r²SCAN relaxation, 128 runs (164 atoms): 134 to 1,118 s each on 16 vCPUs (AMD EPYC, Intel Xeon).", "HSE06 single point, 4 runs (164 atoms): 460 to 933 s each on 16 vCPUs (AMD EPYC, Intel Xeon)."]}